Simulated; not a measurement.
{"formula": "YHfPd4Al2", "space_group": "P-6m2", "property": "optical response and colour of a metal", "method": {"name": "r²SCAN", "program": "dft", "known_error": "In our tests on 21 metals, its reflectance near 633 nm missed the measured one by 4 percentage points in the median, but by 19 to 28 in copper, TiN and AuAl₂, and in an earlier test by 38 in VN."}, "notes": ["The spectrum is that of independent particles, without local fields or spin–orbit coupling. The free electrons' damping isn't calculated, but taken as 0.1 eV. The transitions between bands are smeared by 0.1 eV, and their lifetimes, which would smooth peaks and dips, are left out.", "A reflectance is a flat surface's at normal incidence, and the colour is that of its mirror reflection in daylight. They and ε are means over polarisations. The film is free-standing and has that mean ε, and the sunlight is AM1.5G. The sphere is far smaller than the wavelength, and a value for a range is a mean over photon energy. The dip is the lowest clear local minimum from 390 to 750 nm, and its place is only rough.", "The lowest plasmon is taken as the first energy at which ε₁ rises through zero with an ε₂ under 2, or under 5 if that zero is sharp. The strongest peak of energy loss can lie far higher. Over 8 eV ε₁ often grazes zero, so the plasmon can be many eV wide, and another zero could have counted. Its energy hasn't been tested against measurement."], "values": {"unscreened_plasma_energy_of_free_electrons_eV": 4.7, "least_unscreened_plasma_energy_over_polarisations_eV": 3.27, "polarisation_of_plasmon_and_onset": "across c", "lowest_plasmon_eV": 13.53, "interband_onset_eV": null, "reflectance_percent": {"450 nm": 43, "550 nm": 30, "633 nm": 53, "650 nm": 56}, "permittivity_at_633_nm": {"ε1": -2.5, "ε2": 9.1}, "dip_in_reflectance": {"wavelength_nm": 540, "reflectance_percent": 30}, "interband_ε2": {"0.5 eV": 80, "0.75 eV": 34, "1 eV": 21, "1.25 eV": 15, "1.5 eV": 11, "2 eV": 8.3, "3 eV": 13, "5 eV": 6.9}, "plasmonic_quality_−ε1/ε2_at_633_nm": 0.28, "colour_CIELAB": {"L*": 67, "a*": 19, "b*": -7, "C*": 20}, "sunlight_absorbed_by_an_opaque_piece_percent": 41, "daylight_through_a_10_nm_film_percent": 48, "width_of_hyperbolic_range_eV": 0.0, "absorption_of_a_small_sphere_in_water_um2_per_um3": {"400 to 700 nm": 21, "700 to 1350 nm": 6.0}, "mean_interband_ε2_from_800_to_2500_nm": 26}, "structure": {"cell": {"a": 4.301, "c": 8.879}, "sites": [["Y", "1a", 0, 0, 0], ["Hf", "1d", "1/3", "2/3", 0.5], ["Pd", "2g", 0, 0, 0.344], ["Pd", "2h", "1/3", "2/3", 0.1798], ["Al", "2i", "2/3", "1/3", 0.2626]], "relaxed_in": "r²SCAN", "starting_structure": "a calculated one from the Open Quantum Materials Database"}, "ground_state": {"method": "r²SCAN", "program": "dft", "energy_above_hull_meV_per_atom": 11, "magnetic_order": "none"}, "notes_on_the_results": {"notes": ["The free electrons' plasma energy is 4.70 eV (5.3 across c and 3.3 along c). The plasmon is given for light polarised across c, where the crystal conducts best. That polarisation's ε₁ first rises through zero at 2.20 eV, but with an ε₂ of 5.0 that is too damped to count as a plasmon. The lowest zero that is sharp, or has little loss, is the plasmon at 13.53 eV.", "Up to 8 eV, the mean ε₂ of the transitions between bands has local peaks of 13 at 2.8 eV and 8.4 at 5.5 eV. For light polarised across c, the ε₂ of the transitions between bands is already over 1 at 0.3 eV, the lowest energy that is looked at, so no onset is given. A clear window, in which it stays under 1 just above the plasmon, is looked for only where the plasmon lies under 5 eV.", "At 633 nm, by axis, ε is −4.3 + 5.5i across c and 1.1 + 16i along c. Depending on the polarisation, it reflects 55% across c and 49% along c, a contrast of 6 points.", "Between 0.5 and 5 eV, a small sphere of it in water absorbs with its most prominent peak at 2.06 eV, where its cross-section for each volume is 33 μm² per μm³ and ε is −2.5 + 5.2i for the polarisation that absorbs most. By 5 eV that cross-section has risen further, to 51. The sphere's plasmon needs ε₁ near −3.5 and a small ε₂.", "From 5.99 eV to 7.41 eV, ε₁ is negative for one polarisation and positive for another, and that is the widest of several such stretches. But to count as hyperbolic it has to be larger in size than ε₂ in both, and no such range is 0.05 eV wide. Within that stretch it comes nearest at 6.72 eV, where ε is −1.8 + 4.2i across c and 1.3 + 5.3i along c."]}, "run_times": {"this_property": ["r²SCAN single point with independent-particle optics (8 atoms, 500 k-points, 132 bands, k·p interpolation between the k-points): 91 s on 4 vCPUs (AMD EPYC)."]}}